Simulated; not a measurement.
{"material": "amorphous Si₄₆C₂₅N₁₉H₁₀ at 2.580 g/cm³", "family": "covalent amorphous films", "design": {"base": "Si", "second": "N", "second_percent": 19, "third": "H", "third_percent": 10, "fourth": "C", "fourth_percent": 25, "packing": 98}, "nominal_atomic_percent": {"C": 25.0, "H": 10.0, "N": 19.0, "Si": 46.0}, "method": "One cell of this glass, which learned potentials quenched from the melt and DFT then relaxed. One cell's values scatter about the glass's. Springs hindered gas molecules from forming while it was hot, and where there is Si they also hinder any O from bonding to C or H. The density is an input. So fast a quench leaves far more dangling bonds than a real film has, and the composition may really crystallise or unmix. VASP then calculated the cells in r²SCAN+rVV10 at one k-point, without spin. A cell counts as relaxed if no force is over 0.15 eV/Å. A learned potential proposes how the ions follow a strain or a field, and directions in which it slides are pinned. That can leave one cell's modulus a fifth too high. The moduli are Voigt's averages, an upper bound. Neighbours are counted within 0.4 Å of the sum of their covalent radii but not across four-membered rings, and their means are over the atoms other than hydrogen. The mean bond length averages each kind of bond's median, and leaves out bonds to hydrogen. The formation energy is from the elements' crystals and molecules, whose runs had their own cutoff and k-meshes, with no correction. The electrons' responses are plain r²SCAN's. The spectrum is of independent electrons on a finer mesh, with the empty bands raised by HSE06's shift. The index is at 633 nm, from ε∞ in a finite field, with that spectrum's dispersion. A defect's absorption can pull a cell's index below √ε∞.", "check_against_measurements": {"summary": "Against measurements on deposited films, at their measured densities, this method's mean error, and its root-mean-square error in a change, were: Young's modulus 15% high and 31% (9 cases, and 4 with no value); index 31% high and 76% (10 cases, and 7 with no value); dielectric constant κ 4% low and 23% (13 cases, and 1 with no value). Over amorphous materials of all sorts, they were 1% high and 2% for 50 bond lengths, and 1% high and 13% for 53 coordination numbers. The index did no better than predicting no change. No formation energy or thermal conductivity was compared.", "properties": {"Young's modulus": {"bar": "missed, with an error in a change of 31%, against a bar of 22% and 143% for predicting no change", "least_change_taken_as_resolved": "37%"}, "dielectric constant κ": {"bar": "missed, with an error in a change of 23%, against a bar of 15% and 40% for predicting no change", "least_change_taken_as_resolved": "27%"}, "mean bond length": {"bar": "missed, with an error in a change of 2.7% among films, against a bar of 2% and 22% for predicting no change", "least_change_taken_as_resolved": "4%"}, "mean coordination number": {"bar": "missed, with an error in a change of 13% (15% among films), against a bar of 10% and 69% for predicting no change", "least_change_taken_as_resolved": "17%"}}, "failed": {"refractive index": "an error in a change of 76%, against a bar of 3.5% and 18% for predicting no change"}}, "atoms_in_the_cell": {"C": 28, "H": 11, "N": 21, "Si": 51}, "density_g_per_cm3": 2.58, "youngs_modulus_gpa": 201.641, "mean_coordination": 3.75, "mean_bond_length_angstrom": 1.894, "formation_energy_ev_per_atom": -0.236, "pressure_gpa": -7.255, "static_dielectric_constant": 12.052, "refractive_index": 2.412, "bulk_modulus_gpa": 104.033, "shear_modulus_gpa": 85.662, "electronic_dielectric_constant": 6.184, "hse06_gap_between_levels_at_gamma_ev": 1.481, "failures": [], "structure_from_the_learned_potential": {"cubic_cell_side_angstrom": 11.01, "positions_angstrom": {"C": [[10.439, 6.413, 2.356], [6.841, 10.848, 8.747], [5.467, 7.968, 2.136], [7.632, 10.102, 0.795], [1.659, 1.777, 7.48], [9.4, 6.252, 5.387], [5.622, 10.91, 3.048], [2.41, 5.025, 8.961], [4.488, 0.895, 6.023], [5.424, 8.726, 10.187], [7.201, 5.166, 1.81], [2.531, 2.238, 10.321], [3.032, 3.898, 5.838], [1.734, 4.287, 0.866], [4.856, 3.864, 0.407], [10.865, 9.423, 1.706], [3.748, 4.949, 5.381], [7.53, 4.394, 9.563], [4.791, 2.998, 8.437], [3.551, 10.729, 8.772], [0.348, 8.332, 4.703], [8.606, 9.741, 4.059], [6.424, 5.754, 4.309], [2.306, 7.579, 2.693], [6.808, 4.844, 6.882], [3.179, 10.033, 0.985], [9.878, 8.777, 9.797], [5.192, 0.806, 0.004]], "H": [[5.086, 6.934, 6.361], [7.977, 1.471, 10.528], [10.577, 3.705, 2.28], [9.895, 2.066, 3.068], [7.25, 2.803, 0.751], [10.125, 0.457, 4.847], [10.037, 0.097, 8.392], [4.09, 8.731, 4.096], [8.132, 1.023, 2.632], [9.942, 2.03, 7.492], [0.996, 7.363, 0.302]], "N": [[3.552, 1.993, 2.172], [9.772, 5.153, 0.257], [3.031, 7.841, 8.542], [9.601, 5.951, 8.412], [0.775, 6.845, 7.104], [4.107, 5.16, 2.582], [1.053, 2.366, 4.595], [9.523, 8.491, 6.979], [1.184, 5.373, 4.312], [5.855, 2.811, 3.478], [8.185, 7.634, 0.789], [5.152, 6.012, 8.977], [1.003, 1.184, 1.753], [7.416, 7.531, 8.537], [3.609, 6.847, 0.261], [5.475, 9.214, 7.218], [10.894, 3.586, 9.351], [0.096, 4.164, 6.587], [0.94, 9.533, 7.689], [11.007, 0.177, 4.396], [0.954, 10.885, 10.131]], "Si": [[6.979, 0.386, 10.572], [7.903, 5.162, 5.317], [6.454, 8.985, 8.655], [2.261, 8.408, 4.395], [3.474, 5.208, 0.865], [2.796, 6.036, 3.981], [5.416, 5.605, 5.801], [3.613, 8.148, 1.53], [6.45, 9.067, 5.769], [9.485, 4.69, 9.646], [1.352, 0.97, 5.677], [6.865, 5.868, 8.511], [5.438, 9.125, 3.646], [8.804, 6.149, 1.354], [4.285, 7.34, 9.744], [10.448, 9.631, 3.642], [1.253, 3.948, 5.286], [6.731, 3.305, 8.066], [3.541, 2.414, 6.94], [4.27, 10.262, 10.421], [9.243, 9.043, 0.44], [4.397, 0.448, 1.707], [8.549, 8.133, 5.552], [1.979, 6.567, 8.221], [0.19, 8.437, 6.585], [7.694, 0.033, 5.395], [3.058, 10.466, 5.562], [2.15, 2.37, 1.151], [4.129, 4.678, 8.793], [4.408, 2.395, 10.284], [9.143, 7.722, 8.552], [4.651, 3.334, 2.312], [10.812, 6.5, 4.157], [2.091, 0.864, 9.166], [5.79, 1.19, 4.433], [0.126, 2.886, 7.758], [1.19, 10.618, 0.868], [0.237, 1.563, 3.281], [0.021, 4.848, 1.466], [6.637, 8.493, 0.726], [0.667, 7.69, 1.708], [5.824, 6.177, 2.67], [10.882, 10.047, 9.038], [2.693, 9.433, 7.741], [6.75, 4.113, 0.296], [5.109, 10.917, 7.608], [7.733, 1.003, 7.605], [7.11, 4.081, 3.473], [7.541, 10.675, 2.582], [10.434, 5.723, 6.916], [1.513, 3.835, 10.015]]}}, "structure_relaxed_by_dft": {"cubic_cell_side_angstrom": 11.01, "positions_angstrom": {"C": [[10.421, 6.413, 2.362], [7.299, 10.675, 9.005], [5.449, 7.937, 2.137], [7.668, 10.049, 0.921], [1.628, 1.79, 7.455], [9.352, 6.293, 5.416], [5.596, 10.857, 3.04], [2.459, 5.021, 8.987], [4.285, 0.916, 5.808], [5.451, 8.728, 10.2], [7.215, 5.138, 1.796], [2.541, 2.219, 10.288], [2.984, 3.97, 5.84], [1.756, 4.274, 0.866], [4.828, 3.897, 0.186], [10.876, 9.419, 1.72], [3.693, 5.035, 5.39], [7.551, 4.395, 9.547], [4.768, 2.984, 8.397], [3.591, 10.765, 8.706], [0.297, 8.365, 4.706], [8.58, 9.727, 4.115], [6.39, 5.724, 4.289], [2.306, 7.577, 2.691], [6.802, 4.827, 6.873], [3.195, 10.031, 0.951], [9.93, 8.755, 9.836], [5.281, 0.782, 10.997]], "H": [[5.152, 6.959, 6.386], [8.096, 1.477, 10.787], [10.653, 3.708, 2.342], [9.841, 2.084, 2.959], [7.154, 2.774, 0.71], [10.016, 0.513, 4.778], [10.13, 0.083, 8.361], [4.106, 8.669, 4.21], [8.12, 0.994, 2.714], [9.911, 2.024, 7.487], [0.973, 7.31, 0.288]], "N": [[3.599, 2.001, 2.091], [9.794, 5.117, 0.274], [3.085, 7.835, 8.517], [9.624, 5.965, 8.444], [0.799, 6.837, 7.105], [4.273, 5.082, 2.455], [1.002, 2.417, 4.556], [9.549, 8.494, 7.009], [1.097, 5.449, 4.377], [5.877, 2.779, 3.397], [8.182, 7.592, 0.773], [5.185, 6.008, 8.995], [1.026, 1.191, 1.743], [7.422, 7.54, 8.529], [3.625, 6.844, 0.248], [5.518, 9.321, 7.223], [10.899, 3.58, 9.348], [0.047, 4.168, 6.586], [0.993, 9.512, 7.69], [10.926, 0.237, 4.36], [0.995, 10.862, 10.121]], "Si": [[7.156, 0.335, 10.677], [7.878, 5.172, 5.305], [6.51, 9.063, 8.692], [2.189, 8.51, 4.362], [3.487, 5.204, 0.845], [2.644, 6.261, 4.217], [5.405, 5.609, 5.806], [3.614, 8.143, 1.509], [6.473, 9.097, 5.776], [9.495, 4.681, 9.655], [1.259, 1.009, 5.633], [6.875, 5.883, 8.5], [5.436, 9.074, 3.656], [8.801, 6.114, 1.346], [4.327, 7.345, 9.734], [10.418, 9.648, 3.645], [1.199, 3.994, 5.287], [6.712, 3.285, 8.076], [3.492, 2.466, 6.896], [4.334, 10.272, 10.368], [9.262, 9.016, 0.473], [4.426, 0.429, 1.664], [8.557, 8.166, 5.59], [2.038, 6.536, 8.201], [0.209, 8.438, 6.599], [7.679, 0.102, 5.455], [2.922, 10.489, 5.523], [2.17, 2.366, 1.114], [4.2, 4.622, 9.074], [4.438, 2.309, 10.209], [9.148, 7.738, 8.584], [4.686, 3.334, 2.238], [10.736, 6.552, 4.172], [2.095, 0.851, 9.135], [5.729, 1.165, 4.393], [0.086, 2.877, 7.755], [1.222, 10.605, 0.858], [0.194, 1.616, 3.221], [0.048, 4.846, 1.484], [6.646, 8.477, 0.747], [0.664, 7.681, 1.696], [5.799, 6.123, 2.626], [10.907, 10.03, 9.042], [2.745, 9.415, 7.737], [6.748, 4.112, 0.251], [5.036, 0.039, 7.364], [7.199, 0.892, 7.679], [7.097, 4.079, 3.476], [7.539, 10.635, 2.662], [10.431, 5.744, 6.938], [1.53, 3.832, 9.996]]}}, "run_times": ["melt and quenches on learned NEPs in LAMMPS, and an anneal on PET-MAD-S 1.6, 6 runs (109 to 111 atoms): 3,687 to 6,558 s each on 4 vCPUs (AMD EPYC).", "r²SCAN+rVV10 relaxation in VASP, 6 runs (109 to 111 atoms): 377 to 997 s each on 16 vCPUs (AMD EPYC, Intel Xeon).", "r²SCAN response to a field in VASP, 4 runs (109 to 111 atoms): 1,023 to 2,281 s each on 16 vCPUs (AMD EPYC, Intel Xeon).", "r²SCAN+rVV10 force constants in VASP, 4 runs (109 to 111 atoms): 432 to 860 s each on 16 vCPUs (AMD EPYC, Intel Xeon).", "r²SCAN+rVV10 elastic constants in VASP, 6 runs (109 to 111 atoms): 529 to 1,789 s each on 16 vCPUs (AMD EPYC, Intel Xeon).", "HSE06 levels in VASP, 4 runs (109 to 111 atoms): 77 to 115 s each on 16 vCPUs (AMD EPYC, Intel Xeon).", "r²SCAN optical spectrum in VASP, 4 runs (109 to 111 atoms): 301 to 833 s each on 16 vCPUs (AMD EPYC, Intel Xeon).", "r²SCAN response to a field in VASP (again, by damped steps, as the Born charges had missed their sum rule) (111 atoms): 2,828 s on 16 vCPUs (AMD EPYC)."]}